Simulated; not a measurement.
{"material": "amorphous Si₇₃P₁₆B₁₁ oxide", "nominal_atomic_percent": {"B": 3.64, "O": 66.94, "P": 5.29, "Si": 24.13}, "how_its_cells_were_made": "The learned potential PET-MAD-S 1.6 cooled 6 melts of about 100 atoms (starting temperature 4500 K) at 120 K/ps, with its pressure corrected to DFT's, to 45% of their starting temperature, and then to 300 K in a few ps. VASP, in r²SCAN+rVV10 without spin, then relaxed each glass's atoms and volume at 0 K. Springs kept the hot anions from pairing. So fast a quench leaves more disorder than a real glass has, and the composition may really crystallise or unmix.", "cell": "Number 4 of 6. One cell's values scatter about the glass's.", "atoms_in_the_cell": {"B": 5, "O": 68, "P": 5, "Si": 24}, "structure": {"method": "A learned potential's quench, last relaxed in r²SCAN+rVV10 by our DFT code.", "cubic_cell_side_angstrom": 11.198, "positions_angstrom": {"B": [[3.57, 0.23, 0.11], [3.8, 2.5, 10.46], [7.49, 9.89, 0.31], [4.47, 5.09, 10.21], [1.79, 2.49, 2.23]], "O": [[7.0, 9.85, 10.25], [6.4, 8.37, 7.47], [3.44, 8.64, 7.35], [1.62, 1.24, 1.64], [3.34, 11.11, 4.33], [3.05, 8.75, 2.76], [10.85, 6.44, 8.08], [6.63, 5.25, 7.38], [10.41, 1.14, 2.55], [7.04, 6.03, 1.95], [4.58, 6.34, 6.29], [7.72, 3.5, 8.83], [9.24, 3.32, 1.85], [2.69, 11.07, 10.3], [5.15, 10.45, 8.41], [2.99, 2.93, 2.63], [4.2, 3.74, 10.68], [7.73, 10.56, 7.86], [5.8, 0.1, 3.67], [6.93, 2.84, 6.28], [1.62, 9.42, 5.59], [0.29, 4.68, 6.08], [10.22, 6.92, 5.59], [7.49, 1.57, 2.23], [4.92, 4.5, 1.98], [8.23, 10.44, 3.34], [3.87, 10.48, 1.07], [6.37, 5.26, 4.5], [2.44, 0.25, 7.78], [4.36, 5.26, 8.8], [4.74, 8.05, 0.91], [10.59, 2.23, 6.51], [0.01, 10.3, 0.9], [5.54, 7.35, 3.84], [4.56, 8.04, 9.55], [9.85, 0.02, 5.12], [10.08, 8.76, 3.97], [8.74, 9.4, 0.62], [9.0, 4.33, 6.59], [10.63, 8.24, 10.25], [0.75, 1.15, 9.49], [5.76, 5.5, 10.81], [7.01, 3.63, 0.87], [3.48, 6.09, 10.85], [0.69, 3.29, 2.47], [4.16, 1.46, 0.13], [1.0, 10.47, 3.25], [3.71, 5.2, 4.09], [9.93, 10.67, 9.9], [6.75, 1.16, 9.4], [0.77, 8.75, 8.04], [9.44, 1.68, 8.81], [2.65, 8.42, 0.15], [10.82, 11.09, 7.47], [9.17, 8.38, 8.04], [10.61, 6.4, 3.11], [5.0, 1.16, 5.98], [6.7, 10.49, 1.26], [8.2, 9.21, 5.71], [8.47, 1.97, 11.12], [5.08, 2.95, 4.18], [5.12, 9.8, 5.81], [2.98, 2.18, 9.37], [4.56, 3.76, 6.66], [1.12, 0.78, 5.31], [9.97, 3.29, 4.29], [8.31, 7.06, 4.01], [1.6, 6.96, 6.38]], "P": [[2.26, 0.82, 9.11], [3.52, 8.98, 1.4], [8.03, 2.6, 1.24], [3.91, 7.55, 10.76], [9.89, 7.2, 4.08]], "Si": [[10.55, 0.53, 8.9], [4.91, 6.1, 4.73], [10.64, 7.98, 8.62], [0.18, 6.22, 6.54], [6.12, 5.02, 1.08], [9.09, 9.92, 4.58], [7.01, 0.01, 2.66], [6.91, 6.46, 3.51], [8.06, 2.09, 9.49], [1.91, 8.49, 6.88], [7.89, 9.04, 7.28], [10.43, 2.75, 2.85], [6.61, 10.79, 9.0], [4.14, 3.88, 3.23], [10.92, 0.72, 6.09], [7.58, 3.98, 7.26], [5.0, 5.18, 7.37], [10.26, 3.64, 5.85], [4.81, 11.12, 4.96], [10.17, 9.58, 11.06], [1.83, 10.68, 4.62], [5.39, 2.7, 5.76], [4.96, 9.21, 7.34], [0.44, 0.15, 2.05]]}}, "density": {"method": "The volume that VASP's r²SCAN+rVV10 gave after the learned potential's quench.", "known_error": "It was 4% from the measured density (root mean square) in 45 oxide glasses and dense films.", "g_per_cm3": 2.33}, "thermal_conductivity": {"method": "Calculated by the harmonic theory of Allen and Feldman, in r²SCAN+rVV10 without spin, by our plane-wave PAW DFT code. That relaxed the cell's atoms again at its volume, to 0.003 eV/Å, and found its force constants by perturbation theory, at 500 eV and Γ. They were interpolated to 4×4×4 wavevectors, with the long-ranged forces of the Born charges. A mode's diffusivity sums its couplings to the others by the heat flux, and we gave that sum's delta function a Gaussian's standard deviation of 1.5 meV, which is four spacings of the lower half of the modes. The modes have Bose–Einstein statistics, and the structure is frozen at every temperature. Anharmonicity, the long free paths of sound waves, any electrons' heat and a film's interfaces are left out.", "known_error": "It usually reads low, and it failed its check on films. For about 55 bulk oxide glasses at room temperature, it gave a median 0.8 of the measured value, and 0.65 to 1.1 for eight in ten. About a quarter of those were measured as diffusivities, which we multiplied by our own heat capacities. For 19 oxide and nitride films the median was 0.8 too, but that range was 0.5 to 1.6, and it predicted the changes between one laboratory's films no better than assuming none. In–Zn and In–Ga–Zn oxides read 0.45 to 0.75, and no oxide of Hf or Zr could be checked. Other temperatures are nearly unchecked, and the cold values can be much lower still, as Si₃N₄'s was at 100 K.", "at_300_k_w_per_m_k": 0.817, "along_x_y_and_z_at_300_k_w_per_m_k": [0.806, 0.718, 0.926], "by_temperature_w_per_m_k": {"100 K": 0.403, "150 K": 0.557, "200 K": 0.669, "250 K": 0.752, "300 K": 0.817, "400 K": 0.907, "500 K": 0.965, "600 K": 1.0}}, "dielectric_response": {"method": "Perturbation theory in r²SCAN+rVV10 by our DFT code, on a shifted 2×2×2 mesh, with the ions' part from the harmonic modes at Γ. One soft mode can dominate that part in a cell.", "known_error": "These weren't themselves checked against measurements. In 356 oxide cells both constants were a median 2% above those of a method in VASP, whose static constant erred by about 25% against measured oxides. That one was 1.6 to 1.8 times too high for five of nine films with much La or Zr, and only 0.4 to 0.6 of the four highest measured constants, those of Nb₂O₅, SrTa₂O₆, LaLuO₃ and a bismuth borate.", "electronic_dielectric_constant": 2.23, "static_dielectric_constant": 4.1, "mean_born_charges_e": {"B": 2.36, "O": -1.56, "P": 3.3, "Si": 3.23}}, "run_times": ["r²SCAN+rVV10 relaxation, perturbation theory with a field and Allen–Feldman sums in our DFT code (102 atoms): 417 s on 16 vCPUs (AMD EPYC)."]}